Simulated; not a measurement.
{"material": "amorphous SiO₂/largely crystalline HfO₂ with an oxide layer of 75% Lu and 25% Sc", "family": "dipole layers between amorphous silica and largely crystalline hafnia", "design": {"dopant": "Sc", "codopant": "Lu", "share": 75}, "added_cations_1e14_per_cm2": {"Lu": 5.44, "Sc": 1.81}, "method": "Learned potentials made this structure. NEP89 quenched the two films, and PET-MAD relaxed them, and then, with every mass set to 25 u, melted the middle of the stack at 5000 K, held it at 3200 K for 4.5 ps, cooled it to 1400 K in 9 ps and then to 100 K, and relaxed it. r²SCAN at 500 eV (PAW, Γ point, dipole correction) then relaxed it for up to 12 steps, towards 0.12 eV/Å. Atoms tagged 0 stayed where the potentials put them, and those tagged 2 moved as one body. The undoped stacks' and crystalline oxides' values were calculated beforehand in the DFT code, with the same PAW files. A threshold shift is the vacuum step of a blank, which is the same stack with a layer of HfO₂, less this stack's.", "check_against_measurements": "This method missed its check: for six elements, differences between mean shifts were 0.32 V off, where 0.25 was allowed and predicting no change gives 0.44. That supports a large change's direction, and not its size. The other quantities are unchecked. No measured shift was compared for Lu. Measured with Sc alone, in other stacks: −0.05 V for a whole film of its oxide, with fixed charge taken out (Adachi et al., ECS Transactions 11(4), 157, 2007).", "limits": "There is no silicon channel, gate metal or fixed charge, and the layer was put at the interface by hand. The potentials have no explicit long-range electrostatics. PET-MAD's energies favour large dipoles more than r²SCAN's do, so it probably exaggerates differences between layers. The slab's free faces can set its gap. The melt's height is fixed by an assumed volume for each oxide, which the added thickness mostly repeats.", "note": "This is one small glass. Its step scatters from glass to glass by 0.6 to 1.2 V, depending on the layer, so only the mean of many is a prediction. A state's shares are as the DFT code divides it among the atoms, and another division would give other shares.", "zero_of_the_shifts": "The blank only adds HfO₂ to HfO₂, which should shift nothing, yet its vacuum step lies 0.26 ± 0.05 V from that of the stack with no layer, for an unknown cause. So the zero of these shifts is unsure by about that much, and those from the blank were mostly more negative than the measured ones. This layer's mean shift is negative from the blank and positive from the stack with no layer, so the calculation doesn't show which way it moves a threshold.", "threshold_shift_of_all_cells_V": {"mean": -0.256, "standard_error": 0.078, "cells": 124, "mean_from_the_stack_with_no_layer": 0.012}, "r2SCAN": {"vacuum_step_hafnia_less_silica_eV": -0.94, "slab_gap_eV": 4.069, "highest_filled_state_shares": {"O": 0.94, "Si": 0.01, "Hf": 0.02, "Lu": 0.02, "Sc": 0.0}, "lowest_empty_state_shares": {"O": 0.43, "Si": 0.0, "Hf": 0.54, "Lu": 0.03, "Sc": 0.0}, "threshold_shift_V": 0.166, "largest_force_left_eV_per_angstrom": 1.171, "dopants": {"Lu": {"effective_coordination_number": 5.53, "oxygen_bond_angstrom": 2.228, "share_of_its_oxygens_on_Si": 0.31, "share_of_its_oxygens_on_Hf": 0.83}, "Sc": {"effective_coordination_number": 4.1, "oxygen_bond_angstrom": 2.043, "share_of_its_oxygens_on_Si": 1.0, "share_of_its_oxygens_on_Hf": 0.3}}, "Si_O_Si_bridges": 40, "oxygens_on_one_Si": 16, "O_O_bonds": 0}, "structure_from_the_learned_potentials": {"cell_angstrom": [10.5, 10.5, 29.0], "elements": "O O O O O O Si O O O O Si O Si O O O O O O Si Si O O O Si O O Si Si O O Si O O O Si Si O O O Si O Si O Si O O O O O Si Si Si O O Si Si O Si O Si O Si O O O Si O O O Si O O O Hf O O O Hf Hf Hf O O O Hf Hf O O O O O O O O O O O Hf O O Hf O Hf O Hf O O Hf Hf O O Hf O O Hf Hf Hf O O O O O Hf Hf Hf O O O O O O Hf O O O Hf Hf O O Hf Hf O O O O Lu O O O O Sc Lu O Lu O O Lu O Lu O O Sc Lu", "tags": "10001101011011010100010001101011110100110100101110011000110110110010001012112222121121221212222111111221211221212112211222212111121221121112221211111111111111111111", "positions_angstrom": [[9.363, 8.147, 12.858], [0.661, 9.747, 8.217], [6.392, 0.08, 5.952], [7.056, 6.276, 7.842], [8.855, 7.67, 15.461], [6.647, 4.713, 9.936], [3.548, 4.322, 8.464], [0.591, 2.18, 13.875], [1.014, 5.761, 5.594], [1.642, 9.276, 10.59], [8.57, 3.33, 14.212], [2.032, 4.522, 5.893], [2.942, 7.044, 11.515], [6.524, 9.177, 10.012], [0.21, 8.219, 6.099], [8.77, 2.036, 9.517], [8.786, 9.761, 6.942], [3.612, 5.211, 9.828], [6.623, 9.384, 8.366], [3.448, 2.837, 9.111], [7.683, 5.137, 8.773], [5.409, 8.162, 14.593], [4.848, 4.446, 7.494], [6.923, 8.059, 6.016], [3.56, 4.6, 5.241], [10.402, 6.201, 9.562], [6.746, 3.879, 12.391], [0.083, 6.417, 8.005], [1.513, 10.372, 9.46], [8.781, 2.547, 7.966], [5.224, 8.212, 10.404], [4.174, 8.587, 15.616], [9.879, 7.349, 14.285], [7.482, 1.348, 16.221], [0.452, 0.403, 5.838], [2.067, 4.701, 12.334], [10.4, 6.648, 6.395], [6.131, 1.59, 6.519], [1.167, 5.409, 10.066], [7.88, 8.324, 10.483], [1.228, 3.154, 5.444], [2.491, 5.481, 11.003], [7.602, 1.926, 7.078], [0.953, 1.858, 6.405], [10.265, 7.33, 10.79], [5.069, 4.354, 5.888], [8.893, 5.686, 9.722], [6.556, 10.409, 11.021], [7.852, 6.183, 12.001], [2.431, 1.623, 7.014], [10.278, 2.245, 7.459], [10.378, 0.782, 13.371], [9.925, 1.912, 10.675], [3.51, 1.493, 8.207], [5.62, 2.829, 5.567], [5.017, 1.381, 7.673], [6.976, 3.164, 13.82], [6.633, 5.189, 11.497], [8.871, 6.285, 5.909], [4.577, 7.425, 11.667], [0.747, 1.209, 10.022], [7.275, 6.494, 6.25], [6.29, 1.721, 13.786], [8.748, 7.43, 11.473], [2.263, 4.556, 7.505], [8.531, 4.134, 7.834], [9.44, 0.936, 11.947], [10.399, 9.663, 6.771], [6.222, 5.468, 5.495], [3.064, 0.186, 9.016], [10.165, 3.337, 11.367], [7.186, 9.444, 6.831], [3.928, 0.985, 15.782], [4.0, 10.216, 23.747], [0.603, 9.153, 19.692], [5.885, 2.346, 19.532], [9.236, 2.569, 21.745], [7.496, 7.776, 23.701], [7.502, 10.218, 23.749], [5.747, 3.817, 23.329], [4.106, 4.984, 17.432], [7.499, 1.158, 22.224], [2.618, 4.396, 18.61], [7.604, 3.792, 19.737], [3.998, 2.523, 23.696], [9.383, 2.13, 15.924], [4.002, 6.403, 22.223], [9.249, 0.039, 21.935], [2.129, 9.361, 17.348], [3.997, 4.966, 23.755], [0.221, 3.787, 19.474], [2.242, 2.563, 21.744], [0.502, 4.963, 23.759], [9.244, 7.817, 21.744], [5.751, 0.04, 21.932], [7.492, 6.862, 20.015], [7.495, 1.254, 20.098], [4.711, 8.216, 13.066], [2.097, 2.745, 19.655], [4.045, 6.541, 20.064], [9.153, 6.394, 18.173], [5.752, 9.068, 23.321], [5.745, 2.566, 21.741], [2.277, 7.764, 16.041], [7.497, 4.968, 23.759], [5.576, 7.749, 19.494], [8.479, 4.354, 16.891], [0.492, 2.521, 23.7], [9.246, 3.818, 23.334], [5.525, 2.212, 16.207], [5.751, 5.287, 21.939], [3.971, 1.925, 20.094], [7.499, 6.406, 22.229], [6.184, 6.802, 14.9], [0.509, 0.759, 16.127], [2.253, 9.065, 23.322], [0.503, 6.4, 22.227], [7.472, 5.267, 18.447], [4.064, 9.059, 19.343], [2.258, 7.812, 21.737], [7.492, 2.525, 23.702], [4.006, 7.774, 23.695], [9.251, 5.291, 21.947], [0.48, 0.024, 18.191], [3.999, 1.154, 22.222], [9.504, 7.831, 19.559], [0.498, 1.299, 20.064], [9.302, 9.307, 17.993], [5.473, 1.172, 17.963], [0.508, 7.771, 23.694], [5.771, 3.681, 17.896], [2.251, 5.285, 21.937], [9.25, 9.07, 23.327], [3.73, 3.408, 16.25], [6.254, 8.902, 17.815], [0.5, 10.212, 23.752], [9.208, 2.474, 19.683], [2.131, 2.035, 16.086], [2.128, 1.549, 18.018], [2.247, 0.037, 21.933], [0.498, 1.153, 22.226], [2.248, 3.817, 23.329], [0.97, 10.154, 13.141], [5.752, 7.816, 21.737], [6.256, 3.923, 15.063], [9.798, 5.742, 13.999], [0.375, 5.078, 17.814], [0.97, 7.728, 14.405], [0.62, 3.474, 16.265], [5.738, 6.232, 18.036], [5.272, 5.972, 11.818], [1.195, 8.484, 12.211], [7.854, 5.527, 15.179], [9.11, 0.483, 14.37], [2.255, 7.818, 19.528], [1.426, 6.907, 17.6], [3.356, 6.132, 16.059], [7.776, 9.533, 16.504], [0.46, 6.571, 20.117], [7.303, 0.11, 12.997], [6.523, 9.383, 14.575], [9.509, 1.609, 17.923], [0.287, 4.032, 13.061], [4.304, 9.97, 17.434]]}, "structure_after_r2SCAN": {"cell_angstrom": [10.5, 10.5, 29.0], "elements": "O O O O O O Si O O O O Si O Si O O O O O O Si Si O O O Si O O Si Si O O Si O O O Si Si O O O Si O Si O Si O O O O O Si Si Si O O Si Si O Si O Si O Si O O O Si O O O Si O O O Hf O O O Hf Hf Hf O O O Hf Hf O O O O O O O O O O O Hf O O Hf O Hf O Hf O O Hf Hf O O Hf O O Hf Hf Hf O O O O O Hf Hf Hf O O O O O O Hf O O O Hf Hf O O Hf Hf O O O O Lu O O O O Sc Lu O Lu O O Lu O Lu O O Sc Lu", "tags": "10001101011011010100010001101011110100110100101110011000110110110010001012112222121121221212222111111221211221212112211222212111121221121112221211111111111111111111", "positions_angstrom": [[9.368, 8.075, 12.738], [0.661, 9.747, 8.217], [6.392, 0.08, 5.952], [7.056, 6.276, 7.842], [8.827, 7.814, 15.293], [6.624, 4.699, 9.902], [3.548, 4.322, 8.464], [0.723, 1.925, 13.66], [1.014, 5.761, 5.594], [1.68, 9.204, 10.521], [8.733, 3.019, 14.006], [2.032, 4.522, 5.893], [2.918, 6.96, 11.463], [6.524, 9.111, 9.978], [0.21, 8.219, 6.099], [8.779, 2.013, 9.5], [8.786, 9.761, 6.942], [3.585, 5.178, 9.84], [6.623, 9.384, 8.366], [3.448, 2.837, 9.111], [7.683, 5.137, 8.773], [5.382, 8.164, 14.365], [4.848, 4.446, 7.494], [6.923, 8.059, 6.016], [3.56, 4.6, 5.241], [10.42, 6.124, 9.541], [6.878, 3.923, 12.363], [0.083, 6.417, 8.005], [1.529, 10.346, 9.454], [8.781, 2.547, 7.966], [5.269, 8.063, 10.275], [4.111, 8.354, 15.383], [9.787, 7.25, 14.151], [7.46, 1.227, 15.874], [0.452, 0.403, 5.838], [1.948, 4.683, 12.375], [10.4, 6.648, 6.395], [6.131, 1.59, 6.519], [1.149, 5.286, 10.039], [7.958, 8.356, 10.319], [1.228, 3.154, 5.444], [2.446, 5.379, 11.022], [7.602, 1.926, 7.078], [0.953, 1.858, 6.405], [10.287, 7.283, 10.706], [5.069, 4.354, 5.888], [8.909, 5.63, 9.721], [6.486, 10.307, 11.024], [7.766, 6.275, 11.864], [2.431, 1.623, 7.014], [10.278, 2.245, 7.459], [10.424, 0.554, 13.212], [9.956, 1.865, 10.637], [3.51, 1.493, 8.207], [5.62, 2.829, 5.567], [5.017, 1.381, 7.673], [7.118, 3.223, 13.789], [6.617, 5.196, 11.464], [8.871, 6.285, 5.909], [4.558, 7.343, 11.545], [0.798, 1.214, 9.981], [7.275, 6.494, 6.25], [6.216, 1.852, 13.663], [8.742, 7.431, 11.344], [2.263, 4.556, 7.505], [8.531, 4.134, 7.834], [9.494, 0.778, 11.802], [10.399, 9.663, 6.771], [6.222, 5.468, 5.495], [3.064, 0.186, 9.016], [10.147, 3.267, 11.382], [7.186, 9.444, 6.831], [3.906, 0.66, 15.309], [3.975, 9.512, 23.245], [0.581, 8.485, 19.294], [5.862, 1.701, 19.134], [9.211, 1.865, 21.243], [7.471, 7.072, 23.199], [7.477, 9.514, 23.247], [5.722, 3.113, 22.827], [4.131, 4.6, 17.292], [7.474, 0.454, 21.722], [2.554, 3.818, 18.286], [7.541, 3.12, 19.588], [3.972, 1.819, 23.194], [9.396, 1.868, 15.716], [3.977, 5.699, 21.721], [9.224, -0.665, 21.433], [2.069, 8.792, 17.036], [3.971, 4.262, 23.253], [0.223, 3.096, 19.11], [2.217, 1.859, 21.242], [0.477, 4.259, 23.257], [9.219, 7.113, 21.242], [5.726, -0.664, 21.43], [7.478, 6.146, 19.595], [7.46, 0.562, 19.599], [4.7, 8.264, 12.855], [2.093, 2.097, 19.178], [4.109, 5.795, 19.28], [8.923, 5.895, 17.53], [5.726, 8.364, 22.819], [5.72, 1.862, 21.239], [2.298, 7.288, 15.69], [7.472, 4.264, 23.257], [5.613, 7.201, 18.951], [8.722, 3.462, 16.996], [0.467, 1.817, 23.198], [9.221, 3.114, 22.832], [5.467, 1.909, 15.772], [5.726, 4.583, 21.437], [3.962, 1.138, 19.618], [7.474, 5.702, 21.727], [6.219, 6.829, 14.544], [0.56, 0.393, 15.807], [2.228, 8.361, 22.82], [0.478, 5.696, 21.724], [7.429, 4.512, 18.224], [4.013, 8.422, 18.967], [2.233, 7.108, 21.235], [7.466, 1.82, 23.2], [3.981, 7.07, 23.193], [9.225, 4.586, 21.445], [0.457, -0.573, 17.822], [3.974, 0.45, 21.72], [9.448, 7.216, 19.072], [0.477, 0.636, 19.572], [9.229, 8.762, 17.749], [5.541, 0.7, 17.415], [0.482, 7.067, 23.191], [5.728, 3.249, 17.765], [2.225, 4.581, 21.434], [9.225, 8.365, 22.825], [3.756, 3.071, 15.991], [6.22, 8.527, 17.546], [0.475, 9.508, 23.25], [9.148, 1.874, 19.195], [2.133, 1.64, 15.611], [2.238, 0.937, 17.565], [2.222, -0.667, 21.431], [0.473, 0.449, 21.724], [2.223, 3.112, 22.827], [1.012, 9.92, 13.058], [5.726, 7.111, 21.235], [6.506, 3.931, 15.105], [9.503, 5.635, 14.084], [0.328, 4.548, 17.564], [0.932, 7.396, 14.144], [0.688, 3.148, 15.924], [6.012, 5.771, 17.396], [5.211, 5.887, 11.805], [1.206, 8.299, 12.085], [7.732, 5.84, 15.563], [9.123, 0.283, 14.168], [2.214, 7.197, 19.014], [1.31, 6.37, 17.116], [3.55, 5.818, 15.907], [7.705, 9.562, 16.435], [0.372, 5.864, 19.558], [7.249, 0.16, 12.958], [6.412, 9.436, 14.503], [9.367, 0.805, 17.533], [0.159, 3.86, 13.155], [4.125, 9.648, 17.181]]}, "run_times": ["melt and quench of 2 cells with the learned potential PET-MAD, 64 runs (164 atoms): 2,024 to 5,140 s each on 4 vCPUs (AMD EPYC, Intel Xeon).", "r²SCAN relaxation, 128 runs (164 atoms): 130 to 1,020 s each on 16 vCPUs (AMD EPYC, Intel Xeon).", "HSE06 single point, 4 runs (164 atoms): 425 to 596 s each on 16 vCPUs (AMD EPYC)."]}